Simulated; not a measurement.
{"formula": "GdAgS2", "space_group": "P4_12_12", "property": "electric field gradients and quadrupole couplings", "method": {"name": "r²SCAN", "program": "dft", "known_error": "In our tests on 74 crystals, none a known magnet or with a U, 83 quadrupole couplings lay typically 10% from the measured ones, but small ones can be far off, and in four salts with nearly degenerate d orbitals Fe's Mössbauer splittings were mostly 1.6 to 3 times too large."}, "notes": ["The gradients are for atoms at rest. Vzz is the tensor's principal value of largest size. A coupling is the size of eQVzz/h, for the isotope's tabulated quadrupole moment Q (Stone, IAEA, INDC(NDS)-0833, 2021). A site's number counts its element's sites in the structure's order.", "Spin–orbit coupling is left out, which can move the gradients at and beside Gd. In our tests it moved some heavy elements' by next to nothing, and Bi's in Bi₂Se₃ by over half.", "The gradient at Gd is less sure than the known error says: in our tests on three metals, Gd's was 0.4 to 1.6 times the measured one.", "The gradients are those of the magnetic state, whose order, uneven filling of the orbitals or slight distortion can give a site a gradient or an asymmetry that the structure's symmetry forbids. Where it makes a site's atoms differ, the largest is given. An NQR line leaves out the hyperfine field of that order, which would split it.", "The remaining notes are on the crystal's structure and ground state.", "The gap in r²SCAN is typically 20 to 30% too narrow, by our tests.", "r²SCAN can choose the wrong magnetic order, or give one to a crystal that really has none."], "caution": "Some of these results are doubtful; see the notes after them.", "structure": {"cell": {"a": 7.705, "c": 12.563}, "sites": [["Ag", "8b", 0.0188, 0.2614, 0.1891], ["Gd", "8b", 0.0012, 0.2502, 0.6275], ["S", "8b", 0.0227, 0.2275, 0.8489], ["S", "8b", 0.0287, 0.2782, 0.4065]], "relaxed_in": "r²SCAN", "starting_structure": "a calculated one from the Open Quantum Materials Database"}, "values": {"sites": {"Ag": {"Vzz_1e21_V_per_m2": -12.8, "asymmetry": 0.6}, "Gd": {"Vzz_1e21_V_per_m2": -2.4, "asymmetry": 0.5, "isotope": "155Gd", "quadrupole_coupling_size_MHz": 73.6, "highest_NQR_line_MHz": 38.3}, "S1": {"Vzz_1e21_V_per_m2": 6.02, "asymmetry": 0.09, "Vzz_axis": "towards a neighbouring Ag", "isotope": "33S", "quadrupole_coupling_size_MHz": 10.1, "highest_NQR_line_MHz": 5.06}, "S2": {"Vzz_1e21_V_per_m2": 3.69, "asymmetry": 0.84, "Vzz_axis": "towards a neighbouring Ag", "isotope": "33S", "quadrupole_coupling_size_MHz": 6.19, "highest_NQR_line_MHz": 3.44}}}, "ground_state": {"method": "r²SCAN", "program": "dft", "energy_above_hull_meV_per_atom": 0, "magnetic_order": "antiferromagnetic"}, "notes_on_the_results": {"notes": ["By Löwdin's projections, S1's p orbital along the axis of Vzz holds 1.58 electrons, and the two across it 1.64 each on average; S2's p orbital along the axis of Vzz holds 1.61 electrons, and the two across it 1.63 each on average. These counts move charge from anions to cations, so they compare only between sites with like neighbours, and to about 0.03 electron. In our tests an imbalance of under 0.2 electron followed the gradient poorly.", "Where the asymmetry is near 1, Vzz's sign and axis say little.", "The remaining notes are on the crystal's structure and ground state.", "The crystal's relaxation began in space group P2_12_12_1 with 32 atoms in the primitive cell, and ended within 0.03 Å of the higher symmetry of space group P4_12_12.", "Only estimates put some other structures of this formula higher, so one may still be lower. They rest on stored DFT results in the DFT code's r²SCAN+rVV10, shifted by a fit to the scale of the DFT code's r²SCAN. Only the shift depends on structures that a learned potential relaxed."]}, "run_times": {"this_property": ["r²SCAN single point with electric field gradients (32 atoms, 75 k-points, spin-polarised): 5.8 min on 16 vCPUs (AMD EPYC).", "r²SCAN single point (32 atoms, 75 k-points, spin-polarised): 5.6 min on 16 vCPUs (AMD EPYC).", "Together these used 3.0 vCPU-hours."]}}